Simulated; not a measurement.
{"formula": "C11H15N5O3S", "space_group": "P2_1", "property": "refractive index and optical absorption", "method": {"name": "r²SCAN+rVV10 by independent particles, moved to HSE06's gap, without excitons, local fields, phonons or spin–orbit coupling", "program": "dft", "known_error": "In our tests on three crystals of molecules or rare-gas atoms the refractive index was 6 to 9% too high, partly because their relaxed cells are denser than the measured ones."}, "notes": ["Local fields, which are strong in a molecule or a molecular ion, would lower the index most along its bonds, and can halve the birefringence, though they hardly changed a carbonate's.", "The onsets rest on HSE06's gap, which is too narrow in such crystals, and leave out excitons, which lower a real edge and so take back much of that error, or reverse it. In our two tests, that gap lay 0.3 and 0.4 eV above the measured edge of absorption.", "Coordinates of k are in the reciprocal axes of the conventional cell.", "The remaining notes are on the crystal's structure and ground state.", "In a crystal of molecules, the gap in r²SCAN+rVV10 was typically 35 to 45% narrower than by G₀W₀ in our tests."], "structure": {"cell": {"a": 9.346, "b": 6.422, "c": 10.345, "beta": 98.33}, "sites": [["C", "2a", 0.0162, 0, 0.1193], ["C", "2a", 0.0356, 0.4268, 0.2944], ["C", "2a", 0.0574, 0.5887, 0.7711], ["C", "2a", 0.0938, 0.8196, 0.7851], ["C", "2a", 0.1012, 0.2632, 0.3942], ["C", "2a", 0.3591, 0.2391, 0.5085], ["C", "2a", 0.383, 0.7421, 0.4415], ["C", "2a", 0.3674, 0.7284, 0.0432], ["C", "2a", 0.466, 0.2419, 0.7149], ["C", "2a", 0.4597, 0.234, 0.3248], ["C", "2a", 0.4932, 0.2339, 0.4621], ["H", "2a", 0.001, 0.5645, 0.3432], ["H", "2a", 0.0629, 0.8477, 0.151], ["H", "2a", 0.0668, 0.4695, 0.9643], ["H", "2a", 0.0835, 0.2987, 0.4939], ["H", "2a", 0.1151, 0.4739, 0.2327], ["H", "2a", 0.11, 0.8709, 0.8869], ["H", "2a", 0.1549, 0.4975, 0.7638], ["H", "2a", 0.1978, 0.1612, 0.1482], ["H", "2a", 0.1713, 0.8029, 0.4001], ["H", "2a", 0.2399, 1.0012, 0.719], ["H", "2a", 0.2331, 0.7706, 0.5653], ["H", "2a", 0.3087, 0.8662, 0.067], ["H", "2a", 0.3172, 0.5874, 0.0741], ["H", "2a", 0.3706, 0.7236, 0.9384], ["H", "2a", 0.4682, 0.7293, 0.7478], ["O", "2a", 0.0323, 0.0703, 0.3554], ["O", "2a", 0.1203, 0.1318, 0.0754], ["O", "2a", 0.2229, 0.8524, 0.7287], ["N", "2a", 0.2566, 0.2456, 0.401], ["N", "2a", 0.2483, 0.7476, 0.4705], ["N", "2a", 0.3186, 0.2407, 0.2891], ["N", "2a", 0.3392, 0.2388, 0.6343], ["N", "2a", 0.4004, 0.746, 0.3152], ["S", "2a", 0.4468, 0.2411, 0.881]], "relaxed_in": "r²SCAN+rVV10", "starting_structure": "a measured one from the Crystallography Open Database"}, "values": {"refractive_index_at_long_wavelengths": 1.78, "electronic_permittivity": 3.15, "refractive_index_at_589_nm": 1.82, "refractive_index_at_589_nm_by_polarisation": {"along b": 1.59, "at 26° from a": 1.88, "at 35° from c": 1.98}, "birefringence_at_long_wavelengths": 0.332, "birefringence_at_589_nm": 0.392, "abbe_number": 21, "onset_of_direct_absorption_at_1_per_μm_eV": 4.17, "onset_above_band_gap_eV": 0.03, "onset_of_direct_absorption_at_10_per_μm_eV": 4.19, "direct_absorption_at_589_nm_per_μm": 0, "efficiency_of_an_ideal_solar_cell_0.5_μm_thick_by_direct_absorption_percent": 0.0}, "ground_state": {"method": "r²SCAN+rVV10", "program": "dft", "energy_above_hull_meV_per_atom": 221, "magnetic_order": "none"}, "notes_on_the_results": {"notes": ["Every transition is moved up by 0.76 eV, which makes the least direct gap 4.17 eV, as in HSE06. The band gap in HSE06 is 4.14 eV, and without phonons nothing is absorbed between the two.", "The transition across r²SCAN+rVV10's least direct gap, at the zone-boundary point k = (0.5, 0, −0.5), is forbidden or nearly so: its Kane energy 2|p|²/m is under 0.01 eV. The first transition at that point whose mean Kane energy is 1 eV or more lies 0.11 eV higher. But absorption is strong just above that gap, so the transition across the least direct gap doesn't describe the edge.", "The polarisations' onsets lie close together: their spread, from where one reaches 1 per μm to where all do, is 0.07 eV.", "Up to 11 eV, the mean ε₂, smoothed by 0.1 eV, has peaks of 4.5 at 4.3 eV, 2.5 at 5.2 eV, 2.5 at 6.6 eV and 2.0 at 9.1 eV.", "The remaining notes are on the crystal's structure and ground state.", "Its volume ends 7% smaller than in the measured structure from which it began. The calculation leaves out thermal and zero-point expansion."]}, "run_times": {"this_property": ["HSE06 single point with band energies (70 atoms, 12 k-points, bands at 6 k-points): 65 s on 16 vCPUs (Intel Xeon).", "r²SCAN+rVV10 single point with independent-particle optics (70 atoms, 32 k-points, 16-point k-mesh for the optics, 265 bands, k·p interpolation between the k-points): 75 s on 16 vCPUs (Intel Xeon).", "r²SCAN+rVV10 single point with independent-particle optics (70 atoms, 32 k-points, 1 k-point for the optics, 95 empty bands): 38 s on 16 vCPUs (AMD EPYC).", "Together these used 47 vCPU-minutes."]}}